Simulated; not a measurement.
{"formula": "Zr3Ni5", "space_group": "Cmcm", "property": "optical response and colour of a metal", "method": {"name": "r²SCAN", "program": "dft", "known_error": "In our tests on 21 metals, its reflectance near 633 nm missed the measured one by 4 percentage points in the median, but by 19 to 28 in copper, TiN and AuAl₂, and in an earlier test by 38 in VN."}, "notes": ["The spectrum is that of independent particles, without local fields or spin–orbit coupling. The free electrons' damping isn't calculated, but taken as 0.1 eV. The transitions between bands are smeared by 0.1 eV, and their lifetimes, which would smooth peaks and dips, are left out.", "A reflectance is a flat surface's at normal incidence, and the colour is that of its mirror reflection in daylight. They and ε are means over polarisations. The film is free-standing and has that mean ε, and the sunlight is AM1.5G. The sphere is far smaller than the wavelength, and a value for a range is a mean over photon energy.", "The lowest plasmon is taken as the first energy at which ε₁ rises through zero with an ε₂ under 2, or under 5 if that zero is sharp. The strongest peak of energy loss can lie far higher. Over 8 eV ε₁ often grazes zero, so the plasmon can be many eV wide, and another zero could have counted. Its energy hasn't been tested against measurement."], "values": {"unscreened_plasma_energy_of_free_electrons_eV": 2.41, "least_unscreened_plasma_energy_over_polarisations_eV": 2.21, "polarisation_of_plasmon_and_onset": "along c", "lowest_plasmon_eV": 15.29, "interband_onset_eV": null, "reflectance_percent": {"450 nm": 55, "550 nm": 60, "633 nm": 60, "650 nm": 60}, "permittivity_at_633_nm": {"ε1": -2.7, "ε2": 27}, "interband_ε2": {"0.5 eV": 91, "0.75 eV": 67, "1 eV": 48, "1.25 eV": 45, "1.5 eV": 34, "2 eV": 27, "3 eV": 16, "5 eV": 8.4}, "plasmonic_quality_−ε1/ε2_at_633_nm": 0.1, "colour_CIELAB": {"L*": 82, "a*": -1, "b*": 4, "C*": 4}, "sunlight_absorbed_by_an_opaque_piece_percent": 37, "daylight_through_a_10_nm_film_percent": 18, "width_of_hyperbolic_range_eV": 0.0, "absorption_of_a_small_sphere_in_water_um2_per_um3": {"400 to 700 nm": 13, "700 to 1350 nm": 3.9}, "mean_interband_ε2_from_800_to_2500_nm": 54}, "structure": {"cell": {"a": 8.246, "b": 6.401, "c": 8.944}, "sites": [["Zr", "4c", 0, 0.1507, 0.25], ["Zr", "8e", 0.2983, 0, 0], ["Ni", "4c", 0, 0.5503, 0.25], ["Ni", "8f", 0, 0.1749, 0.5575], ["Ni", "8g", 0.2146, 0.7955, 0.25]], "relaxed_in": "r²SCAN", "starting_structure": "a calculated one from the Alexandria database"}, "ground_state": {"method": "r²SCAN", "program": "dft", "energy_above_hull_meV_per_atom": 33, "magnetic_order": "none"}, "notes_on_the_results": {"notes": ["The free electrons' plasma energy is 2.41 eV (2.4 along a, 2.2 along b and 2.6 along c). The plasmon is given for light polarised along c, where the crystal conducts best. That polarisation's ε₁ first rises through zero at 1.00 eV, but with an ε₂ of 45 that is too damped to count as a plasmon. The lowest zero that is sharp, or has little loss, is the plasmon at 15.29 eV.", "For light polarised along c, the ε₂ of the transitions between bands is already over 1 at 0.3 eV, the lowest energy that is looked at, so no onset is given. A clear window, in which it stays under 1 just above the plasmon, is looked for only where the plasmon lies under 5 eV.", "At 633 nm, by axis, ε is −4.5 + 27i along a, 1.0 + 29i along b and −4.5 + 25i along c. Depending on the polarisation, it reflects 61% along a, 59% along b and 61% along c, a contrast of 2 points.", "The absorption of a small sphere of it in water has no strong, clear peak between 0.5 and 5 eV, but rises to 62 μm² per μm³ by 5 eV. The sphere's plasmon needs ε₁ near −3.5 and a small ε₂.", "From 0.3 eV, the lowest energy that is looked at, to 0.82 eV, ε₁ is negative for one polarisation and positive for another, and that is the widest of several such stretches. But to count as hyperbolic it has to be larger in size than ε₂ in both, and no such range is 0.05 eV wide. Within that stretch it comes nearest at 0.64 eV, where ε is 0.90 + 81i along a, 12 + 75i along b and −12 + 62i along c."]}, "run_times": {"this_property": ["r²SCAN single point with independent-particle optics (16 atoms, 288 k-points, 144-point k-mesh for the optics, 281 bands, k·p interpolation between the k-points): 91 s on 16 vCPUs (AMD EPYC)."]}}